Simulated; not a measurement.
{"formula": "CaLaAg", "space_group": "P-62m", "property": "electric field gradients and quadrupole couplings", "method": {"name": "r²SCAN", "program": "dft", "known_error": "In our tests on 74 crystals, none a known magnet or with a U, 83 quadrupole couplings lay typically 10% from the measured ones, but small ones can be far off, and in four salts with nearly degenerate d orbitals Fe's Mössbauer splittings were mostly 1.6 to 3 times too large."}, "notes": ["The gradients are for atoms at rest. Vzz is the tensor's principal value of largest size. A coupling is the size of eQVzz/h, for the isotope's tabulated quadrupole moment Q (Stone, IAEA, INDC(NDS)-0833, 2021). A site's number counts its element's sites in the structure's order.", "The gradients are those of the magnetic state, whose order, uneven filling of the orbitals or slight distortion can give a site a gradient or an asymmetry that the structure's symmetry forbids. Where it makes a site's atoms differ, the largest is given. An NQR line leaves out the hyperfine field of that order, which would split it.", "The remaining notes are on the crystal's structure and ground state.", "r²SCAN can give a metal moments that are too large, or that the real one lacks, and can choose the wrong order."], "caution": "Some of these results are doubtful; see the notes after them.", "structure": {"cell": {"a": 8.772, "c": 4.212}, "sites": [["Ca", "3f", 0.2527, 0, 0], ["La", "3g", 0.5972, 0, 0.5], ["Ag", "1b", 0, 0, 0.5], ["Ag", "2c", "1/3", "2/3", 0]], "relaxed_in": "r²SCAN", "starting_structure": "a guess, made by putting other elements into another crystal's structure, and relaxing or resizing it with learned potentials"}, "values": {"sites": {"Ca": {"Vzz_1e21_V_per_m2": 0.48, "asymmetry": 0.64, "isotope": "43Ca", "quadrupole_coupling_size_MHz": 0.477, "highest_NQR_line_MHz": 0.098}, "La": {"Vzz_1e21_V_per_m2": -3.45, "asymmetry": 0.99, "isotope": "139La", "quadrupole_coupling_size_MHz": 17.2, "highest_NQR_line_MHz": 3.29}, "Ag1": {"Vzz_1e21_V_per_m2": 8.71, "asymmetry": 0.0}, "Ag2": {"Vzz_1e21_V_per_m2": 4.99, "asymmetry": 0.0}}}, "ground_state": {"method": "r²SCAN", "program": "dft", "energy_above_hull_meV_per_atom": 85, "magnetic_order": "ferromagnetic", "kind_of_order_is_decided_in_this_method": false}, "notes_on_the_results": {"notes": ["At Ca, Ag1 and Ag2, a coarser mesh of k-points may change the gradient by up to a quarter, or by 0.04 × 10²¹ V/m² where it is small.", "Where the asymmetry is near 1, Vzz's sign and axis say little.", "The remaining notes are on the crystal's structure and ground state.", "The magnetic order is undecided, since the lowest states are too close to rank with confidence."]}, "run_times": {"this_property": ["r²SCAN single point with electric field gradients, 2 runs (9 atoms, spin-polarised): 2.1 min (960 k-points) and 4.3 min (1,900 k-points) on 16 vCPUs (Intel Xeon)."]}}